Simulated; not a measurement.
{"formula": "YCoIr", "space_group": "Imma", "property": "magnetic ground state among collinear orders", "method": {"name": "r²SCAN", "program": "dft", "known_error": "On metals of V to Ni other than oxides and halides in our tests, it told rightly whether a magnet has a net moment or is an antiferromagnet in 82 of 96, made strong magnets' net moments 14% too large on average, and gave moments to 13 of 22 that have no magnetic order. Its competing phases and elements may have used any of our builds. Put on one zero, their energies agreed within 0.13 meV per atom in nine of ten, but about one magnetic run in fifty ended in another state."}, "notes": ["The moments are spins alone, and a site's is that within a sphere whose radius is about 0.4 of its atom's shortest bond.", "The values with spin–orbit coupling rest on a further run, with no atom moved and the spins started along c. All the others leave it out.", "Moments that are too large can reverse the polarisation's sign, as they do in iron.", "r²SCAN puts the magnetic metals Cr, Fe and Co too low in energy beside many of their compounds, so one that has been made can seem unstable, most of all where that element is among its competing phases.", "In our tests r²SCAN made most magnetic metals' net moments too large, a few by over half. A weak moment can be several times too large, and even a large one may not be real."], "caution": "Some of these results are doubtful; see the notes after them.", "structure": {"cell": {"a": 5, "b": 5.575, "c": 7.234}, "sites": [["Y", "4e", 0, 0.25, 0.6196], ["Co", "4c", 0.25, 0.25, 0.25], ["Ir", "4a", 0, 0, 0]], "relaxed_in": "r²SCAN", "starting_structure": "a calculated one from the Alexandria database"}, "values": {"magnetic_order": "ferromagnetic", "kind_of_order_is_decided_in_this_method": true, "net_moment_μB_per_formula_unit": 1.74, "magnetisation_T": 0.4, "site_moments_μB": {"Y": -0.12, "Co": 1.83, "Ir": 0.27}, "spin_polarisation_at_fermi_level_percent": -38, "with_spin_orbit": {"sizes_of_spin_moments_μB": {"Co": 1.84, "Ir": 0.27}, "net_spin_moment_μB_per_formula_unit": 1.75}, "without_it_on_the_same_k_points": {"sizes_of_spin_moments_μB": {"Co": 1.83, "Ir": 0.27}, "net_spin_moment_μB_per_formula_unit": 1.73}, "list_of_orders": [{"order": "parallel spins", "energy_meV_per_magnetic_atom": 0}, {"order": "spins opposed in none of the Co–Co pairs at 2.50 Å and 1/4 at 4.57 Å", "energy_meV_per_magnetic_atom": 17.9}, {"order": "spins opposed in none of the Co–Co pairs at 2.50 Å and half at 4.57 Å", "energy_meV_per_magnetic_atom": 21}, {"order": "spins opposed in none of the Co–Co pairs at 2.50 Å and all at 4.57 Å", "energy_meV_per_magnetic_atom": 68}, {"order": "spins opposed in all of the Co–Co pairs at 2.50 Å and all at 4.57 Å", "energy_meV_per_magnetic_atom": 127}]}, "ground_state": {"method": "r²SCAN", "program": "dft", "energy_above_hull_meV_per_atom": 7}, "notes_on_the_results": {"notes": ["By their coarse meshes of k-points, the list's energies can be several meV off.", "The polarisation is averaged over about 0.1 eV, and is negative since it favours the minority spin.", "This is the lowest state found from 11 collinear starts. The list's distances and energies, per Co, are from rougher runs with fewer k-points, on the structure relaxed from parallel spins. With the two compared states relaxed and with the full k-points, the best other state (spins opposed in none of the pairs at 2.50 Å and half at 4.57 Å) lies 15.9 meV per Co higher. The list leaves out further states, from +95 up."]}}